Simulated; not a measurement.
{"formula": "B6N6H10", "space_group": "C2/c", "property": "electric field gradients and quadrupole couplings", "method": {"name": "r²SCAN+rVV10", "program": "dft", "known_error": "In our tests on 74 crystals, 83 quadrupole couplings of various elements lay typically 10% from the measured ones, and within 25% four times in five, though small ones can be far off."}, "notes": ["The gradients are for atoms at rest. Vzz is the tensor's principal value of largest size. A coupling is the size of eQVzz/h, for the isotope's tabulated quadrupole moment Q (Stone, IAEA, INDC(NDS)-0833, 2021). A site's number counts its element's sites in the structure's order.", "Our tests had no ²H, and no ¹⁴N in a molecule. Where water or a CH₃, NH₃ or NH₄ group turns, a measured coupling is an average, and can be far smaller.", "The remaining notes are on the crystal's structure and ground state.", "In a crystal of molecules, the gap in r²SCAN+rVV10 was typically 35 to 45% narrower than by G₀W₀ in our tests."], "structure": {"cell": {"a": 9.141, "b": 20.083, "c": 5.275, "beta": 124.02}, "sites": [["B", "4e", 0, 0.0743, 0.25], ["B", "4e", 0, 0.2928, 0.25], ["B", "8f", 0.0855, 0.1825, 0.1339], ["B", "8f", 0.0886, 0.4016, 0.1379], ["N", "4e", 0, 0.2197, 0.25], ["N", "4e", 0, 0.4364, 0.25], ["N", "8f", 0.0794, 0.1118, 0.1284], ["N", "8f", 0.0829, 0.3309, 0.1335], ["H", "4e", 0, 0.0148, 0.25], ["H", "4e", 0, 0.4866, 0.25], ["H", "8f", 0.1394, 0.0874, 0.0432], ["H", "8f", 0.1441, 0.3067, 0.0505], ["H", "8f", 0.1621, 0.2102, 0.0395], ["H", "8f", 0.1654, 0.4313, 0.0484]], "relaxed_in": "r²SCAN+rVV10", "starting_structure": "a calculated one from the Materials Cloud three-dimensional crystals database, as copied in the data set Massive Atomic Diversity"}, "values": {"sites": {"B1": {"Vzz_1e21_V_per_m2": 3.42, "asymmetry": 0.14, "Vzz_axis": "at 90° to the line to its nearest atom, an H", "isotope": "11B", "quadrupole_coupling_size_MHz": 3.35, "highest_NQR_line_MHz": 1.68}, "B2": {"Vzz_1e21_V_per_m2": 2.82, "asymmetry": 0.09, "Vzz_axis": "at 90° to its shortest bond (to N)", "isotope": "11B", "quadrupole_coupling_size_MHz": 2.77, "highest_NQR_line_MHz": 1.39}, "B3": {"Vzz_1e21_V_per_m2": 3.36, "asymmetry": 0.07, "Vzz_axis": "at 90° to the line to its nearest atom, an H", "isotope": "11B", "quadrupole_coupling_size_MHz": 3.3, "highest_NQR_line_MHz": 1.65}, "B4": {"Vzz_1e21_V_per_m2": 3.24, "asymmetry": 0.06, "Vzz_axis": "at 90° to the line to its nearest atom, an H", "isotope": "11B", "quadrupole_coupling_size_MHz": 3.18, "highest_NQR_line_MHz": 1.59}, "N1": {"Vzz_1e21_V_per_m2": -0.28, "asymmetry": 0.27, "isotope": "14N", "quadrupole_coupling_size_MHz": 0.141, "highest_NQR_line_MHz": 0.115}, "N2": {"Vzz_1e21_V_per_m2": 3.15, "asymmetry": 0.39, "isotope": "14N", "quadrupole_coupling_size_MHz": 1.56, "highest_NQR_line_MHz": 1.32}, "N3": {"Vzz_1e21_V_per_m2": 3.02, "asymmetry": 0.21, "isotope": "14N", "quadrupole_coupling_size_MHz": 1.49, "highest_NQR_line_MHz": 1.2}, "N4": {"Vzz_1e21_V_per_m2": 3.06, "asymmetry": 0.59, "isotope": "14N", "quadrupole_coupling_size_MHz": 1.51, "highest_NQR_line_MHz": 1.36}, "H1": {"Vzz_1e21_V_per_m2": 1.96, "asymmetry": 0.01, "isotope": "2H", "quadrupole_coupling_size_MHz": 0.135, "highest_NQR_line_MHz": 0.102}, "H2": {"Vzz_1e21_V_per_m2": 3.79, "asymmetry": 0.1, "isotope": "2H", "quadrupole_coupling_size_MHz": 0.262, "highest_NQR_line_MHz": 0.203}, "H3": {"Vzz_1e21_V_per_m2": 3.77, "asymmetry": 0.09, "isotope": "2H", "quadrupole_coupling_size_MHz": 0.26, "highest_NQR_line_MHz": 0.201}, "H4": {"Vzz_1e21_V_per_m2": 3.78, "asymmetry": 0.1, "isotope": "2H", "quadrupole_coupling_size_MHz": 0.261, "highest_NQR_line_MHz": 0.202}, "H5": {"Vzz_1e21_V_per_m2": 1.94, "asymmetry": 0.05, "isotope": "2H", "quadrupole_coupling_size_MHz": 0.134, "highest_NQR_line_MHz": 0.102}, "H6": {"Vzz_1e21_V_per_m2": 1.92, "asymmetry": 0.03, "isotope": "2H", "quadrupole_coupling_size_MHz": 0.133, "highest_NQR_line_MHz": 0.101}}}, "ground_state": {"method": "r²SCAN+rVV10", "program": "dft", "energy_above_hull_meV_per_atom": 123, "magnetic_order": "none"}, "notes_on_the_results": {"notes": ["By Löwdin's projections, B1's p orbital along the axis of Vzz holds 0.45 electrons, and the two across it 0.77 each on average; B3's p orbital along the axis of Vzz holds 0.46 electrons, and the two across it 0.77 each on average; B4's p orbital along the axis of Vzz holds 0.48 electrons, and the two across it 0.77 each on average. These counts move charge from anions to cations, so they compare only between sites with like neighbours, and to about 0.03 electron. In our tests such counts followed large changes of a gradient, but not always those of about 10%."]}, "run_times": {"this_property": ["r²SCAN+rVV10 single point with electric field gradients (44 atoms, 105 k-points): 11 s on 16 vCPUs (Intel Xeon).", "r²SCAN+rVV10 single point (44 atoms, 105 k-points): 10 s on 16 vCPUs (AMD EPYC).", "Together these used 5.6 vCPU-minutes."]}}